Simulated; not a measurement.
{"formula": "Sc4SiTe3", "space_group": "I4/mmm", "property": "electric field gradients and quadrupole couplings", "method": {"name": "r²SCAN", "program": "dft", "known_error": "In our tests on 74 crystals, 83 quadrupole couplings of various elements lay typically 10% from the measured ones, and within 25% four times in five, though small ones can be far off."}, "notes": ["The gradients are for atoms at rest. Vzz is the tensor's principal value of largest size. A coupling is the size of eQVzz/h, for the isotope's tabulated quadrupole moment Q (Stone, IAEA, INDC(NDS)-0833, 2021). A site's number counts its element's sites in the structure's order.", "Spin–orbit coupling is left out, which can move the gradients at and beside Te. In our tests it moved some heavy elements' by next to nothing, and Bi's in Bi₂Se₃ by over half."], "caution": "Some of these results are doubtful; see the notes after them.", "structure": {"cell": {"a": 5.769, "c": 11.734}, "sites": [["Sc", "4c", 0, 0.5, 0], ["Sc", "4e", 0, 0, 0.2231], ["Si", "2a", 0, 0, 0], ["Te", "2b", 0, 0, 0.5], ["Te", "4d", 0, 0.5, 0.25]], "relaxed_in": "r²SCAN", "starting_structure": "a calculated one from the Alexandria database"}, "values": {"sites": {"Sc1": {"Vzz_1e21_V_per_m2": -2.63, "asymmetry": 0.22, "Vzz_axis": "at right angles to c (towards a neighbouring Si)", "isotope": "45Sc", "quadrupole_coupling_size_MHz": 14.0, "highest_NQR_line_MHz": 2.98}, "Sc2": {"Vzz_1e21_V_per_m2": -1.37, "asymmetry": 0.0, "Vzz_axis": "along c (towards a neighbouring Si)", "isotope": "45Sc", "quadrupole_coupling_size_MHz": 7.29, "highest_NQR_line_MHz": 1.56}, "Si": {"Vzz_1e21_V_per_m2": -2.86, "asymmetry": 0.0}, "Te1": {"Vzz_1e21_V_per_m2": 8.51, "asymmetry": 0.0}, "Te2": {"Vzz_1e21_V_per_m2": 0.72, "asymmetry": 0.0}}}, "ground_state": {"method": "r²SCAN", "program": "dft", "energy_above_hull_meV_per_atom": 55, "magnetic_order": "none"}, "notes_on_the_results": {"notes": ["At Si, Te1 and Te2, a coarser mesh of k-points may change the gradient by up to a quarter, or by 0.04 × 10²¹ V/m² where it is small.", "The remaining notes are on the crystal's structure and ground state.", "Another structure of this formula, one from Alexandria in space group P2/c, lies 50 meV per atom below the crystal."]}, "run_times": {"this_property": ["r²SCAN single point with electric field gradients (8 atoms, 2,025 k-points): 14 s on 16 vCPUs (AMD EPYC).", "r²SCAN single point with electric field gradients (8 atoms, 972 k-points): 27 s on 4 vCPUs (AMD EPYC).", "Together these used 5.5 vCPU-minutes."]}}